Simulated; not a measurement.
{"material": "amorphous SiO₂/largely crystalline HfO₂ with an oxide layer of 75% Li and 25% Pr", "family": "dipole layers between amorphous silica and largely crystalline hafnia", "design": {"dopant": "Pr", "codopant": "Li", "share": 75}, "added_cations_1e14_per_cm2": {"Li": 5.44, "Pr": 1.81}, "method": "Learned potentials made this structure. NEP89 quenched the two films, and PET-MAD relaxed them, and then, with every mass set to 25 u, melted the middle of the stack at 5000 K, held it at 3200 K for 4.5 ps, cooled it to 1400 K in 9 ps and then to 100 K, and relaxed it. r²SCAN in our DFT code at 500 eV (PAW, Γ point, dipole correction) then relaxed it for up to 12 steps, towards 0.12 eV/Å. Atoms tagged 0 stayed where the potentials put them, and those tagged 2 moved as one body. The undoped stacks' and crystalline oxides' values were calculated beforehand in our DFT code, with the same PAW files. A threshold shift is the vacuum step of a blank, which is the same stack with a layer of HfO₂, less this stack's. The learned potential is poor for open 4f shells, so it melted La in place of Pr, and only the DFT relaxation tells the two apart. There Pr is trivalent, with its 4f electrons held in the core, so their levels are left out of the gap.", "check_against_measurements": "This method missed its check: for six elements, differences between mean shifts were 0.32 V off, where 0.25 was allowed and predicting no change gives 0.44. That supports a large change's direction, and not its size. The other quantities are unchecked. No measured shift was compared for Li. No measured shift was compared for Pr.", "limits": "There is no silicon channel, gate metal or fixed charge, and the layer was put at the interface by hand. The potentials have no explicit long-range electrostatics. PET-MAD's energies favour large dipoles more than r²SCAN's do, so it probably exaggerates differences between layers. The slab's free faces can set its gap. The melt's height is fixed by an assumed volume for each oxide, which the added thickness mostly repeats.", "note": "This is one small glass. Its step scatters from glass to glass by 0.6 to 1.2 V, depending on the layer, so only the mean of many is a prediction. A state's shares are as our DFT code divides it among the atoms, and another division would give other shares.", "caution": "Some of these results are doubtful; see the notes after them.", "zero_of_the_shifts": "The blank only adds HfO₂ to HfO₂, which should shift nothing, yet its vacuum step lies 0.26 ± 0.05 V from that of the stack with no layer, for an unknown cause. So the zero of these shifts is unsure by about that much, and those from the blank were mostly more negative than the measured ones.", "threshold_shift_of_all_cells_V": {"mean": -0.906, "standard_error": 0.068, "cells": 128, "mean_from_the_stack_with_no_layer": -0.641}, "r2SCAN": {"vacuum_step_hafnia_less_silica_eV": -0.699, "slab_gap_eV": 4.203, "highest_filled_state_shares": {"Si": 0.0, "O": 0.95, "Hf": 0.05, "Li": 0.0, "Pr": 0.0}, "lowest_empty_state_shares": {"Si": 0.0, "O": 0.41, "Hf": 0.58, "Li": 0.01, "Pr": 0.0}, "threshold_shift_V": -0.809, "largest_force_left_eV_per_angstrom": 0.064, "dopants": {"Li": {"effective_coordination_number": 3.39, "oxygen_bond_angstrom": 2.016, "share_of_its_oxygens_on_Si": 0.71, "share_of_its_oxygens_on_Hf": 0.48}, "Pr": {"effective_coordination_number": 6.17, "oxygen_bond_angstrom": 2.486, "share_of_its_oxygens_on_Si": 0.5, "share_of_its_oxygens_on_Hf": 0.58}}, "Si_O_Si_bridges": 43, "oxygens_on_one_Si": 11, "O_O_bonds": 0}, "structure_from_the_learned_potentials": {"cell_angstrom": [10.5, 10.5, 28.0], "elements": "Si O O O O O O Si O Si O O Si O Si Si O O O O O O O Si O Si Si Si O Si O O Si O Si O O O Si Si O O O O O O Si Si O O O O O O Si Si O O O O O Si Si O O O O Si O Si O Si O Hf Hf O Hf Hf Hf O O Hf Hf O O Hf Hf O Hf O O O O O O O Hf O Hf Hf O O O Hf O O O O O O Hf O O Hf O O O Hf O O O Hf O O O Hf O Hf O O O O O O O Hf Hf O Hf Hf O O O O Li O O Li Li Li O Pr O Li O Li O Pr", "tags": "00010101010100010110011010101001110000010110100111100011001011001011111012222121222122121121212221111221221122111111122222211221112121211221211111111111111111", "positions_angstrom": [[4.192, 7.309, 6.397], [10.113, 2.678, 7.073], [5.676, 0.878, 5.275], [7.429, 5.396, 10.299], [7.445, 2.252, 6.78], [3.779, 6.002, 12.822], [2.158, 2.069, 6.552], [5.23, 9.744, 11.175], [2.629, 6.923, 6.17], [6.964, 1.351, 14.382], [1.363, 6.406, 8.498], [2.623, 5.302, 10.511], [7.486, 5.762, 8.731], [6.693, 7.176, 8.618], [5.198, 10.013, 6.094], [9.204, 0.231, 9.9], [8.448, 8.192, 6.53], [9.314, 4.836, 13.363], [6.156, 9.12, 12.305], [10.499, 6.681, 6.13], [5.989, 3.708, 5.407], [2.401, 2.339, 11.071], [1.142, 7.569, 10.755], [3.377, 1.341, 7.347], [9.724, 7.545, 12.802], [1.363, 6.176, 6.87], [2.724, 9.955, 12.897], [5.959, 2.256, 6.157], [8.27, 0.67, 11.234], [1.162, 3.162, 7.233], [6.44, 9.789, 7.115], [6.826, 4.919, 12.724], [1.274, 6.09, 10.127], [9.87, 9.47, 10.978], [8.837, 1.728, 7.378], [5.156, 6.067, 6.038], [8.263, 9.516, 8.934], [6.666, 4.734, 7.777], [5.213, 7.354, 9.235], [0.233, 4.7, 12.61], [4.788, 8.552, 5.491], [4.937, 4.162, 11.121], [4.842, 6.514, 10.484], [4.737, 2.256, 7.257], [7.159, 2.982, 10.702], [1.644, 3.34, 8.789], [6.424, 5.077, 6.183], [6.912, 1.542, 11.339], [6.547, 1.836, 12.877], [9.586, 7.163, 18.168], [7.836, 6.516, 14.874], [8.926, 6.031, 8.048], [8.643, 1.626, 8.985], [3.774, 10.405, 6.763], [2.069, 2.479, 12.654], [6.551, 4.35, 11.264], [4.245, 7.67, 7.995], [7.83, 5.786, 5.683], [5.114, 8.907, 9.798], [1.404, 4.589, 6.547], [1.902, 1.9, 17.796], [0.219, 8.397, 11.834], [8.938, 6.659, 6.537], [8.978, 0.225, 6.765], [7.744, 2.684, 14.981], [2.813, 1.052, 8.844], [0.174, 5.219, 11.033], [1.667, 1.926, 9.698], [0.368, 0.965, 9.825], [3.98, 5.451, 11.353], [5.679, 0.727, 10.688], [8.029, 9.513, 7.323], [4.146, 9.316, 19.093], [9.519, 1.481, 22.298], [4.272, 9.314, 21.197], [0.773, 7.875, 22.722], [6.02, 1.479, 22.299], [6.957, 4.651, 14.79], [9.519, 6.73, 22.297], [9.593, 2.502, 17.86], [2.521, 8.198, 20.905], [7.769, 9.317, 21.2], [2.521, 6.727, 22.294], [2.445, 4.528, 16.592], [0.767, 5.434, 22.664], [0.77, 4.064, 21.196], [9.494, 5.284, 18.452], [7.765, 5.437, 22.671], [0.692, 3.192, 16.881], [0.889, 2.249, 15.259], [7.772, 2.629, 22.724], [1.397, 9.022, 12.824], [6.021, 2.95, 20.909], [4.349, 1.024, 17.778], [7.772, 7.878, 22.725], [4.27, 7.875, 22.723], [7.769, 4.067, 21.199], [4.584, 6.43, 18.186], [3.798, 8.069, 17.277], [5.921, 4.994, 18.533], [7.732, 9.58, 19.127], [2.521, 2.947, 20.904], [4.268, 2.626, 22.723], [5.949, 10.394, 18.418], [7.766, 0.188, 22.673], [9.508, 0.228, 20.714], [0.546, 3.092, 12.625], [9.959, 4.978, 16.419], [0.773, 2.626, 22.722], [2.516, 0.223, 20.712], [2.609, 0.281, 18.627], [5.596, 9.01, 16.923], [2.053, 7.158, 18.061], [9.846, 6.366, 14.775], [7.8, 10.47, 14.25], [3.576, 9.617, 14.212], [5.581, 0.926, 15.114], [0.771, 9.314, 21.196], [9.519, 8.202, 20.909], [6.016, 0.227, 20.713], [0.767, 0.185, 22.666], [4.27, 4.065, 21.196], [2.517, 5.473, 20.712], [2.39, 9.583, 16.934], [0.821, 4.49, 18.924], [6.021, 6.727, 22.298], [6.014, 5.476, 20.711], [2.684, 5.321, 18.466], [0.82, 9.715, 19.103], [5.026, 4.562, 14.937], [4.271, 0.184, 22.668], [4.263, 4.032, 19.039], [6.022, 8.2, 20.91], [0.466, 7.769, 15.569], [9.508, 5.477, 20.712], [3.239, 5.256, 14.622], [9.067, 0.588, 18.524], [9.52, 2.951, 20.909], [2.521, 1.478, 22.296], [0.383, 8.507, 17.451], [4.27, 5.433, 22.667], [3.575, 7.11, 15.512], [1.162, 5.519, 13.708], [9.681, 10.024, 17.051], [2.125, 8.276, 14.786], [3.605, 9.867, 11.533], [7.266, 1.283, 17.922], [8.271, 9.726, 12.49], [3.33, 9.674, 9.308], [9.842, 2.393, 14.214], [6.832, 4.615, 16.84], [6.007, 8.937, 14.63], [2.156, 0.951, 13.2], [7.814, 2.821, 17.046], [7.796, 4.447, 19.146], [8.3, 6.174, 12.292], [3.007, 3.318, 13.639], [3.334, 1.42, 15.589]]}, "structure_after_r2SCAN": {"cell_angstrom": [10.5, 10.5, 28.0], "elements": "Si O O O O O O Si O Si O O Si O Si Si O O O O O O O Si O Si Si Si O Si O O Si O Si O O O Si Si O O O O O O Si Si O O O O O O Si Si O O O O O Si Si O O O O Si O Si O Si O Hf Hf O Hf Hf Hf O O Hf Hf O O Hf Hf O Hf O O O O O O O Hf O Hf Hf O O O Hf O O O O O O Hf O O Hf O O O Hf O O O Hf O O O Hf O Hf O O O O O O O Hf Hf O Hf Hf O O O O Li O O Li Li Li O Pr O Li O Li O Pr", "tags": "00010101010100010110011010101001110000010110100111100011001011001011111012222121222122121121212221111221221122111111122222211221112121211221211111111111111111", "positions_angstrom": [[4.192, 7.309, 6.397], [10.113, 2.678, 7.073], [5.676, 0.878, 5.275], [7.426, 5.397, 10.294], [7.445, 2.252, 6.78], [3.713, 5.922, 12.758], [2.158, 2.069, 6.552], [5.227, 9.764, 11.122], [2.629, 6.923, 6.17], [6.887, 1.362, 14.314], [1.363, 6.406, 8.498], [2.59, 5.273, 10.459], [7.486, 5.762, 8.731], [6.693, 7.176, 8.618], [5.198, 10.013, 6.094], [9.207, 0.24, 9.895], [8.448, 8.192, 6.53], [9.197, 4.823, 13.22], [6.154, 9.14, 12.245], [10.499, 6.681, 6.13], [5.989, 3.708, 5.407], [2.385, 2.336, 11.066], [1.093, 7.54, 10.714], [3.377, 1.341, 7.347], [9.658, 7.538, 12.718], [1.363, 6.176, 6.87], [2.705, 9.914, 12.826], [5.959, 2.256, 6.157], [8.264, 0.685, 11.224], [1.162, 3.162, 7.233], [6.44, 9.789, 7.115], [6.696, 4.95, 12.659], [1.24, 6.06, 10.1], [9.879, 9.494, 10.96], [8.837, 1.728, 7.378], [5.156, 6.067, 6.038], [8.263, 9.516, 8.934], [6.666, 4.734, 7.777], [5.213, 7.354, 9.235], [0.134, 4.648, 12.515], [4.788, 8.552, 5.491], [4.902, 4.13, 10.99], [4.817, 6.524, 10.483], [4.737, 2.256, 7.257], [7.164, 2.991, 10.664], [1.644, 3.34, 8.789], [6.424, 5.077, 6.183], [6.898, 1.549, 11.288], [6.469, 1.84, 12.808], [9.466, 7.117, 17.979], [7.728, 6.578, 14.728], [8.926, 6.031, 8.048], [8.643, 1.626, 8.985], [3.774, 10.405, 6.763], [1.973, 2.425, 12.635], [6.503, 4.34, 11.206], [4.245, 7.67, 7.995], [7.83, 5.786, 5.683], [5.119, 8.912, 9.763], [1.404, 4.589, 6.547], [1.826, 1.875, 17.587], [0.191, 8.377, 11.788], [8.938, 6.659, 6.537], [8.978, 0.225, 6.765], [7.64, 2.707, 14.909], [2.813, 1.052, 8.844], [0.122, 5.176, 10.945], [1.664, 1.925, 9.69], [0.366, 0.963, 9.795], [3.949, 5.411, 11.284], [5.682, 0.733, 10.607], [8.029, 9.513, 7.323], [3.993, 9.303, 18.937], [9.368, 1.46, 22.132], [4.12, 9.294, 21.031], [0.622, 7.854, 22.555], [5.869, 1.458, 22.132], [6.864, 4.672, 14.712], [9.368, 6.71, 22.131], [9.498, 2.424, 17.708], [2.37, 8.177, 20.738], [7.618, 9.296, 21.034], [2.37, 6.706, 22.128], [2.287, 4.527, 16.457], [0.616, 5.414, 22.498], [0.619, 4.043, 21.029], [9.332, 5.241, 18.276], [7.614, 5.416, 22.504], [0.571, 3.146, 16.705], [0.754, 2.191, 15.098], [7.62, 2.608, 22.558], [1.406, 8.942, 12.771], [5.87, 2.929, 20.743], [4.231, 1.008, 17.66], [7.62, 7.858, 22.559], [4.119, 7.855, 22.557], [7.618, 4.046, 21.032], [4.434, 6.426, 18.057], [3.678, 8.057, 17.126], [5.775, 5.004, 18.403], [7.601, 9.536, 18.963], [2.369, 2.926, 20.737], [4.117, 2.605, 22.557], [5.827, 10.385, 18.285], [7.614, 0.167, 22.507], [9.357, 0.207, 20.547], [0.453, 3.041, 12.537], [9.812, 4.919, 16.246], [0.622, 2.605, 22.556], [2.365, 0.202, 20.546], [2.47, 0.262, 18.471], [5.476, 8.984, 16.805], [1.923, 7.166, 17.916], [9.748, 6.339, 14.652], [7.789, 10.52, 14.178], [3.579, 9.596, 14.129], [5.528, 0.887, 15.037], [0.62, 9.293, 21.03], [9.368, 8.181, 20.743], [5.864, 0.206, 20.547], [0.616, 0.164, 22.499], [4.119, 4.044, 21.03], [2.366, 5.452, 20.545], [2.276, 9.59, 16.758], [0.666, 4.473, 18.762], [5.87, 6.707, 22.131], [5.863, 5.455, 20.545], [2.527, 5.322, 18.323], [0.644, 9.728, 18.919], [4.94, 4.531, 14.884], [4.12, 0.164, 22.502], [4.118, 4.028, 18.871], [5.87, 8.18, 20.743], [0.387, 7.73, 15.414], [9.357, 5.456, 20.546], [3.142, 5.205, 14.55], [8.963, 0.519, 18.35], [9.369, 2.931, 20.743], [2.369, 1.457, 22.13], [0.257, 8.471, 17.279], [4.119, 5.413, 22.501], [3.45, 7.068, 15.393], [1.063, 5.455, 13.616], [9.521, 9.95, 16.853], [2.055, 8.228, 14.65], [3.593, 9.875, 11.462], [7.153, 1.25, 17.773], [8.273, 9.722, 12.444], [3.29, 9.646, 9.315], [9.697, 2.273, 14.087], [6.789, 4.728, 16.736], [6.074, 8.937, 14.572], [2.058, 0.877, 13.122], [7.71, 2.814, 16.951], [7.65, 4.383, 18.996], [8.19, 6.192, 12.188], [2.921, 3.233, 13.636], [3.225, 1.296, 15.482]]}, "notes_on_the_results": {"known_limit": "Where our DFT code holds a lanthanide's 4f shell in the core, it uses pslibrary's PAW files with an added f projector. That projector was set by agreement with VASP, so a repeat in VASP isn't wholly independent. "}, "run_times": ["melt and quench of 2 cells with the learned potential PET-MAD, 64 runs (158 atoms): 2,025 to 6,160 s each on 4 vCPUs (AMD EPYC, Intel Xeon).", "r²SCAN relaxation in our DFT code, 128 runs (158 atoms): 114 to 981 s each on 16 vCPUs (AMD EPYC, Intel Xeon).", "HSE06 single point in our DFT code, 4 runs (158 atoms): 711 to 928 s each on 16 vCPUs (Intel Xeon)."]}